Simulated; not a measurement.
{"film": "amorphous In–Ga–Zn oxide (In:Ga:Zn = 3:1:2)", "defect": "one added H", "method": "Plane-wave PAW DFT in VASP 6.6.1, with the potentials In_d, Ga_d_GW, Zn, O and H, at 450 eV, in a periodic amorphous cell of about 72 metal atoms, made self-consistent at the one k-point (¼, ¼, ¼). Each run begins with a rough one in PBEsol, which in a charged cell gives a BRMIX warning, as it starts from neutral atoms. Every run is a single point at a structure that r²SCAN relaxed in our DFT code, in a cell that a learned potential had quenched. A defect's structure is a minimum from a search about one site. It needn't be the lowest there, nor its charge the stable one. The cell has one defect for about 100 O, and a uniform background cancels any charge. Its O are matched to the perfect film's by the least movement, which also names any vacant site, and a distance from the defect is from the nearest of that site and its H. r²SCAN and LAK are meta-GGAs, and HSE06 is a screened hybrid. A quadrupole coupling, as NMR sees it, is C_Q = eQV_zz/h, where V_zz is the largest principal value in size of the electric field gradient at the nucleus, with the atoms at rest and no spin. η is that tensor's asymmetry, from 0 to 1, and near 1 the sign of C_Q means little. Q is 2.85783 for ²H, −25.58 for ¹⁷O, 772 for ¹¹⁵In, 107 for ⁷¹Ga and 122 for ⁶⁷Zn, in mb (Pyykkö, Mol. Phys. 116, 1328, 2018), the last good to 8%. The cores are frozen, so their polarisation is left out. The atoms described are any H, any hydroxyl's O, the nearest metal to any H on metal and, where electrons are trapped, the nearby metal or pair of metals whose spheres gain most s electrons in r²SCAN. Beside an H, those must also match the metals that hold the electrons in our DFT code. If that leaves no O or no metal, the most changed one is added, which is that within 4 Å whose 1s level the defect moves most, up or down. In, Ga and Zn count as bonded to O within 2.65, 2.35 and 2.5 Å, and to H within 2.45, 2.2 and 2.25, and H to O within 1.3.", "film's_making": "The film is modelled by 7 cubic, periodic and stoichiometric cells of 168 atoms, with no surface and no hydrogen of their own. A learned potential cooled each from a melt, at 10 K/ps from 1,900 to 700 K, at no pressure. 1 more of this film's cells was dropped for beginning to crystallise. r²SCAN relaxed the cells to zero pressure, though a cube keeps a shear stress of about 1 GPa, and aged them: it put a vacancy (neutral, and +2) or a proton at each O, or a hydride beside each metal atom, relaxed, undid that and relaxed again, and kept any form that was over 0.04 eV lower with no O–O or metal–metal bond. A wider search can still find lower ones. A sputtered or ALD film isn't made so, and its structure may differ.", "known_errors": "Against PySCF's r²SCAN with all electrons in 11 small molecules, the gradients at In, Ga and Zn were on average 10 to 12% too small with the usual potentials, and 2 to 4% with semicore ones, which free the next s and p shells. With either they were about 4% too small at O, and 3% too large at H. In four cells of amorphous InGaZnO₄, semicore potentials raised In's by 10%, Ga's by 9% and Zn's by 4%. No value here is corrected for that. In five defects' cells with the usual potentials, a cutoff of 600 eV or four k-points moved an element's in r²SCAN by under 1% on average. No larger cell was tried, and no second code has repeated a film.", "lab_check": "Against seven measured couplings of Zn, Ga and O in crystalline oxides and hydroxides, r²SCAN's median miss was 20%, which misses our bar of 15%, LAK's 20% and HSE06's 18%. r²SCAN's were 20 to 26% too small at three Ga, 43% at the one Zn, and up to 17% too large at three O. With semicore potentials, which we tried afterwards, its median miss was 18%. We found none at In or H, or in a film.", "series": "Quadrupole couplings: added H atoms in amorphous In–Ga–Zn oxide (In:Ga:Zn = 3:1:2)", "cell": {"name": "cell 3, site 82", "atoms_with_no_defect": "In36 Ga12 Zn24 O96", "side_Å": 13.04, "film's_density_g/cm³": 6.19}, "charge": "+1", "hydrogen_is": "a hydroxyl", "atoms_within_4_Å_of_the_defect_or_described_below,_by_their_numbers_in_this_cell,_xyz_in_Å": "H 168: 0.00 0.00 0.00; O 100: 0.15 -0.87 0.45; O 125: 0.48 1.34 -0.96; In 26: 2.25 -0.72 0.25; In 11: -1.11 -2.26 -0.57; In 15: -1.36 1.54 -1.83; O 93: -1.70 -0.89 -2.02; O 97: 2.17 1.00 1.49; In 35: 0.99 2.61 0.63; O 103: -2.46 1.61 0.09; O 144: -2.59 -1.58 0.79; O 82: 2.82 -0.10 -1.58; In 20: -1.32 -1.83 2.52; In 18: 1.67 1.11 -2.80; Zn 57: 1.46 0.42 3.20; Zn 61: -3.58 -0.05 0.17; O 116: -0.40 -3.38 1.27; O 138: 0.53 -1.23 3.42; O 92: -2.24 0.10 3.02; O 164: -0.28 3.00 2.31; O 152: 0.24 -3.10 -2.20; O 76: 2.49 -2.94 -0.50", "nuclei": [{"nucleus": "²H of atom 168", "is": "a hydroxyl's H", "neighbours_(and_how_many_O_each_metal_has)": "nearest O at 0.988 and 1.72 Å; its O has In at 2.11 Å (5 O), In at 2.14 Å (6 O)", "C_Q_MHz": {"r²SCAN": 0.224, "LAK": 0.222, "HSE06": 0.225}, "η": {"r²SCAN": 0.08, "LAK": 0.09, "HSE06": 0.08}}, {"nucleus": "¹⁷O of atom 100", "is": "a hydroxyl's O", "neighbours_(and_how_many_O_each_metal_has)": "In at 2.11 Å (5 O), In at 2.14 Å (6 O); H at 0.988 Å", "from_the_defect_Å": 0.99, "in_the_perfect_film": "In at 2.05 Å (5 O), In at 2.08 Å (5 O), In at 2.31 Å (6 O), In at 2.56 Å (6 O)", "moved_from_there_Å": 1.13, "in_the_perfect_film_in_r²SCAN": {"C_Q_MHz": -2.74, "η": 0.74}, "C_Q_MHz": {"r²SCAN": -4.36, "LAK": -4.68, "HSE06": -4.35}, "η": {"r²SCAN": 0.83, "LAK": 0.67, "HSE06": 0.91}}, {"nucleus": "¹¹⁵In of atom 11", "is": "the most changed metal within 4 Å", "neighbours": "O at 2.08, 2.09, 2.12, 2.14, 2.26 and 2.27 Å; nearest metal In at 3.13 Å", "from_the_defect_Å": 2.58, "in_the_perfect_film": "O at 2.02, 2.05, 2.06, 2.10 and 2.31 Å; nearest metal In at 3.13 Å", "moved_from_there_Å": 0.11, "in_the_perfect_film_in_r²SCAN": {"C_Q_MHz": -130, "η": 0.76}, "C_Q_MHz": {"r²SCAN": 141, "LAK": 139, "HSE06": 148}, "η": {"r²SCAN": 0.48, "LAK": 0.49, "HSE06": 0.46}}], "other_atoms_within_4_Å": {"columns": "the atom (and its neighbours), its distance from the defect in Å, C_Q in MHz in the perfect film in r²SCAN, the same here in r²SCAN, LAK and HSE06, and η here in r²SCAN", "rows": ["O 125 (In3) 1.72 3.08 3.80 3.53 3.99 0.59", "In 26 (5 O) 2.37 210 -167 -167 -175 0.56", "In 15 (6 O) 2.75 -279 -291 -290 -305 0.34", "O 93 (In4) 2.78 1.94 1.79 1.64 1.94 0.65", "O 97 (In2Zn) 2.81 2.90 3.13 2.82 3.30 0.90", "In 35 (5 O) 2.86 148 118 -115 126 0.98", "O 103 (In3Zn) 2.94 -2.72 -2.81 -2.69 -2.98 0.53", "O 144 (In2Zn2) 3.14 -2.80 -2.67 -2.58 -2.74 0.15", "O 82 (In3) 3.24 4.84 4.89 4.36 5.26 0.46", "In 20 (5 O, was 6 O) 3.38 185 206 203 216 0.68", "In 18 (6 O) 3.45 209 203 202 212 0.40", "Zn 57 (4 O) 3.54 37.4 37.3 37.8 37.9 0.52", "Zn 61 (4 O) 3.58 31.2 34.8 35.6 35.0 0.59", "O 116 (In4) 3.64 3.00 -2.44 -2.32 -2.53 0.63", "O 138 (In3Zn) 3.67 -1.67 1.49 1.45 1.47 0.77", "O 92 (In2GaZn) 3.76 -1.26 -1.21 -1.27 1.27 0.94", "O 164 (In3Zn) 3.80 4.07 4.20 3.99 4.36 0.34", "O 152 (In2GaZn) 3.81 3.07 2.86 2.66 3.04 0.81", "O 76 (In2GaZn) 3.88 3.51 2.62 2.42 2.79 0.15"]}, "run_times": ["r²SCAN ground state, with core levels and field gradients, in VASP, 2 runs (168 to 169 atoms): 530 to 662 s each on 16 vCPUs (AMD EPYC, Intel Xeon).", "LAK ground state, with core levels and field gradients, in VASP (169 atoms): 770 s on 16 vCPUs (AMD EPYC).", "HSE06 ground state, with core levels and field gradients, in VASP (169 atoms): 2,944 s on 16 vCPUs (AMD EPYC)."]}